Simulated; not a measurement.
{"formula": "MgIr2", "space_group": "P6_3/mmc", "property": "Mössbauer parameters", "of": {"nucleus": "193Ir"}, "method": {"name": "r²SCAN", "program": "dft", "known_error": "These runs use's own PAW data, which differ from the ground state's."}, "notes": ["Spin–orbit coupling is left out, which can move the gradients at and beside Ir. In our tests it moved some heavy elements' by next to nothing, and Bi's in Bi₂Se₃ by over half."], "caution": "Some of these results are doubtful; see the notes after them.", "values": {"sites": {"Ir1": {"isomer_shift_mm_per_s": 0.69, "quadrupole_splitting_mm_per_s": -3.49, "Vzz_1e21_V_per_m2": -22.6, "asymmetry": 0, "Vzz_axis": "along c"}, "Ir2": {"isomer_shift_mm_per_s": 1.12, "quadrupole_splitting_mm_per_s": -1.79, "Vzz_1e21_V_per_m2": -11.6, "asymmetry": 0.02, "Vzz_axis": "at right angles to c"}}, "mean_isomer_shift_mm_per_s": 1.01}, "structure": {"cell": {"a": 5.166, "c": 8.39}, "sites": [["Mg", "4f", "1/3", "2/3", 0.0695], ["Ir", "2a", 0, 0, 0], ["Ir", "6h", 0.828, 0.656, 0.25]], "relaxed_in": "r²SCAN", "starting_structure": "a measured one from the Crystallography Open Database"}, "ground_state": {"method": "r²SCAN", "program": "dft", "energy_above_hull_meV_per_atom": 16, "magnetic_order": "none"}, "notes_on_the_results": {"notes": ["The parameters are for atoms at rest. Velocities are for the γ ray of 73 keV. The splitting has the sign of eQVzz, for the ground level's tabulated quadrupole moment Q of +751 mb (Stone, IAEA, INDC(NDS)-0833, 2021). A site's number counts its element's sites in the structure's order.", "At Ir2, a coarser mesh of k-points changes the quadrupole splitting by 0.10 mm/s.", "By Löwdin's projections in the DFT code, Ir1's d orbitals hold 8.07 electrons, and dxy + dx²−y² − (dxz + dyz)/2 − dz² is +0.28, with z along the axis of Vzz; Ir2's d orbitals hold 8.12 electrons, and dxy + dx²−y² − (dxz + dyz)/2 − dz² is +0.33, with z along the axis of Vzz. These counts move charge from anions to cations, so they compare only between sites with like neighbours, and to about 0.03 electron. A positive imbalance makes Vzz more positive, but uneven p orbitals, which aren't counted, often outweigh it.", "The isomer shift is against Ir metal, from the density at the nucleus by a straight line that is fitted to the measured shifts of 7 sites. So few sites make the known error itself unsure, and five of them are complex ions, which we calculated in salts of our own choice."]}, "run_times": {"this_property": ["r²SCAN single point with electric field gradients (12 atoms, 1,176 k-points): 98 s on 4 vCPUs (Intel Xeon).", "r²SCAN single point with electric field gradients on a coarser k-mesh as a check (12 atoms, 600 k-points): 22 s on 4 vCPUs (Intel Xeon).", "r²SCAN single point (12 atoms, 600 k-points): 25 s on 4 vCPUs (AMD EPYC).", "Together these used 9.7 vCPU-minutes."]}}